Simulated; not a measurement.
{"title": "Solution and diffusion of Cl in amorphous Ti₃₅Si₂₂N₄₃", "host": "amorphous Ti₃₅Si₂₂N₄₃", "guest": "Cl", "method": "Plane-wave PAW DFT in VASP 6.6.1, as means over periodic cells of 100 to 120 atoms that learned potentials quenched. The learned potential PET-MAD-S 1.6 mapped the guest's sites and hops. r²SCAN chose among them, and relaxed the lowest site and the highest saddle. PBEsol and RPBE are single points on those structures, scaled to their own volumes of the host, and may themselves prefer others. The searches, relaxations and vibrations used 400 eV, the k-point (¼, ¼, ¼), Gaussian smearing of 0.15 eV and, for most elements, cheaper PAW files. The final single points used 500 eV, a shifted 2×2×2 mesh and smearing of 0.1 eV, extrapolated to none, with the files N_GW_new, Si, Cl_h, Ti_sv. Atoms were moved without spin. r²SCAN's final run was repeated from starting moments for the glass alone, and for another structure if that or a rough test of its own gained over 0.01 eV. The lower counts, and the other methods have no spin. r²SCAN favours moments, so a few μB in a cell needn't mean that the real glass is magnetic. The potential's own forces on the glass alone were subtracted from it, and we added weak springs against the glass's rearrangements, which it puts too low. Sites and tops were ranked by DFT's single points, less the potential's estimate of their further relaxation, and it also chose the steps of DFT's relaxations. The highest saddle was converged on DFT's forces, has a negative curvature along its mode, and was relaxed to both sides. The energies of the other sites and tops are r²SCAN's single points at structures that the potential relaxed, and so are too high, and can lie over the converged saddle. The chain's neighbours and jumps are all the potential's, and its sample of places is spread evenly over the potential's ranking.", "lab_check": "This sort of case hasn't been checked against measurements. For H in metallic glasses, the same calculation mostly gave barriers that were too high, by 30 to 80%, and too low a D.", "known_errors": "Six cells with H, O or F were repeated in r²SCAN in four ways: on a 3×3×3 mesh, at 600 eV with more exact PAW files, relaxed on the final settings, and in a second program (our DFT code). The activation energy of diffusion moved by at most 0.08 eV or 6%, and the solution energy by at most 0.03 eV or 14% for H, and 0.11 eV or 3% for O and F. The search can err by more. A harder map, from another seed, changed neither energy in three cells with H. In six with O or F it left the solution energy alone, and changed the activation energy by −7 to +3%, or once by −13% through a fall of the glass's own. In three with Cl it moved the solution energy by −0.9 to +0.2 eV (up to 70%), and the activation energy by −8 to +39%. Relaxing four more sites in DFT gave a lower total energy in 2 of 12 cells with O or F, by 8 and 24% of the activation energy, perhaps through falls of the glass's own. No other guest had these tests. They came before a further search, with the guest in each host atom's place, which a cell names if it had it. Between the cells of one glass, the activation energy of diffusion has a standard deviation of about 15%. The solution energy's is 0.06 eV for H in alloys and 0.2 eV in nitrides and carbides (of a typical 0.4 eV), 0.2 to 0.3 eV for N, O and F (about 10%), 0.3 to 0.4 eV for B, C and Cl (35 to 50%), and 0.2, 0.45 and 0.7 eV for He, S and Ar (about 20%). Br's is 0.7 eV, as large as its typical value. A smaller difference between two hosts may be chance.", "the_host": {"cells": "3 periodic cells with no surface, chosen from four or five for a low energy and no strong Bragg peak, though so small a cell can be partly ordered or demixed. Learned potentials quenched them from the melt (NEP89, under 1 GPa, at about 90 K/ps; PET-MAD-S 1.6 at about 200 K/ps), with springs to keep hot anions from pairing. The learned PET-MAD-S 1.6 annealed each briefly and kept whichever of 470 or more local disturbances, swaps of unlike atoms among them, lowered it, and r²SCAN relaxed it to about zero stress, in our DFT code, which also gave its density and modulus. Such a glass can still settle further, and a deposited film can be more porous, less pure or crystalline.", "atoms_in_a_cell": {"N": 50, "Si": 26, "Ti": 40}, "density_g_cm3": 4.0, "rough_bulk_modulus_GPa": 170.0, "N_within_2.2_Å_of_a_Si_by_cell": [2.0, 2.1, 1.8]}, "definitions": "The guest is one added, neutral atom in a cell of fixed size. No atom is taken out, so a slow reaction with the film could end lower. Its solution energy is that of the lowest site found, over the glass and one atom's share of Cl₂ gas, in the same method. The activation energy of permeation is that of the highest saddle on the lowest chain of hops found that repeats without end, in whichever direction is easiest, from the same zero, and can be negative. That of diffusion is the difference of the two. Both are for a dilute guest that has found the lowest site, with no pores, surfaces or other guests, and none of the three includes vibrations. A chain restores the glass once in each period, so any easier way that leaves it changed, as by trading places with its atoms, is missed. Sites at which the potential shows that the glass has had a fall of its own aren't used. Where DFT still finds that the glass's moves at the site or the saddle lower it without the guest, that energy counts from the lower glass. The guest's own damage can hide such a fall, and none is taken out of the total energies of the chain and the other places. Vibrations are the guest's own, harmonic, with the host held, and at the saddle the two highest count. All three can be real there, since the unstable mode also moves the host. A zero-point term is to be added to its energy. D can be off by several orders of magnitude, and by most when cold. It's the chain's mean squared jump times the quantum harmonic rate from the lowest site over the highest saddle, with no tunnelling, no other sites filled and no other saddles. Its mean over the cells is geometric. A partial volume comes from the rise in pressure and the host's rough bulk modulus, and so does the estimated change at a relaxed volume, which isn't included in any value. Neighbours are at most 15% farther than the nearest atom, or 28% once each distance is divided by the sum of the two covalent radii. atoms_near gives the x, y and z from the guest, in Å, of the atoms within 3.4 Å. Charges are Bader's.", "means_over_the_cells": {"activation_energy_of_permeation_eV": {"r²SCAN": 2.27, "PBEsol": 1.88, "RPBE": 2.53}, "activation_energy_of_diffusion_eV": {"r²SCAN": 3.95, "PBEsol": 3.57, "RPBE": 3.64}, "zero-point_terms_eV": {"r²SCAN": {"solution_energy": 0.03, "activation_energy_of_permeation": 0.02, "activation_energy_of_diffusion": -0.01}}, "log10_of_D_in_m²_per_s": {"25 °C": {"r²SCAN": -73.7, "PBEsol": -67.3, "RPBE": -68.4, "spread": 6.4}, "100 °C": {"r²SCAN": -60.3, "PBEsol": -55.2, "RPBE": -56.1, "spread": 5.1}, "400 °C": {"r²SCAN": -36.5, "PBEsol": -33.7, "RPBE": -34.2, "spread": 2.8}}, "log10_of_the_ideal_gas's_pressure_in_bar_that_half_fills_the_lowest_site": {"25 °C": {"r²SCAN": -47.0, "PBEsol": -47.5, "RPBE": -27.6, "spread": 19.9}, "100 °C": {"r²SCAN": -35.7, "PBEsol": -36.1, "RPBE": -20.2, "spread": 15.9}, "400 °C": {"r²SCAN": -15.9, "PBEsol": -16.1, "RPBE": -7.3, "spread": 8.8}}}, "methods_agree_on_the_sign_of": {"solution_energy": true, "activation_energy_of_permeation": true}, "methods'_spread_as_a_%_of_the_activation_energy_of_diffusion": 10, "by_cell": {"cell 1": {"search": "On the potential, 220 starts, 100 shakes of the lower sites and 629 rough paths gave sites at 89 places over 1 Å apart, and 51 saddles. No saddles were found to join 17 of the paths that were refined, which count by their highest points. In its further search for the lowest site, 1384 starts had the guest in a host atom's place, and that atom in a hole beside it.", "solution_energy_eV": {"PBEsol": -1.25, "RPBE": -0.74}, "activation_energy_of_permeation_eV": {"r²SCAN": 2.96, "PBEsol": 2.56, "RPBE": 3.11}, "activation_energy_of_diffusion_eV": {"r²SCAN": 4.04, "PBEsol": 3.81, "RPBE": 3.85}, "r²SCAN": {"lowest_site": {"neighbours_Å": "Ti 2.45, Ti 2.55, Ti 2.61, Ti 2.70", "charge_e": -0.74, "cell's_moment_μB": {"with_the_guest": 1.37, "glass_alone": 2.04}, "wavenumbers_per_cm": "198, 240, 293", "partial_volume_Å³": 23.1, "estimated_change_at_a_relaxed_volume_eV": -0.24, "host's_largest_move_Å": "N 4.22", "without_the_guest": "the glass relaxes to another state, at +2.38 eV on the searches' settings"}, "highest_saddle": {"neighbours_Å": "Ti 2.37, Ti 2.38, N 2.42, N 2.42, Ti 2.44, N 2.49, Ti 2.55", "charge_e": -0.66, "cell's_moment_μB": {"with_the_guest": 1.49, "glass_alone": 2.04}, "wavenumbers_per_cm": "211, 326, 363", "partial_volume_Å³": 19.5, "estimated_change_at_a_relaxed_volume_eV": -0.17, "host's_largest_move_Å": "N 1.06", "without_the_guest": "the glass relaxes to another state, at +0.33 eV on the searches' settings"}, "total_energies_over_the_lowest_site's_on_the_searches'_settings_eV": {"an_even_sample_of_the_places": [["3 N, 1 Si, 3 Ti", 1.73], ["1 N, 1 Si, 4 Ti", 2.16], ["3 Si, 2 Ti", 2.75], ["1 Si, 5 Ti", 2.77], ["1 Si, 2 Ti", 3.34], ["1 N, 1 Si, 1 Ti", 3.63], ["2 N, 1 Si, 2 Ti", 3.62], ["2 Si, 2 Ti", 4.22], ["2 Si, 2 Ti", 4.55], ["1 N, 4 Ti", 7.06]], "one_period_of_the_chain": [{"from": "3 N, 1 Si, 4 Ti", "site_eV": 2.84, "jump_Å": 1.0, "through": "3 N, 4 Ti", "converged_saddle_eV": 4.03}, {"from": "3 N, 4 Ti", "site_eV": 3.88, "jump_Å": 2.1, "through": "2 N, 2 Ti", "top_eV": 4.06}, {"from": "1 N, 2 Si, 3 Ti", "site_eV": 3.14, "jump_Å": 1.2, "through": "1 N, 1 Si, 3 Ti", "top_eV": 3.32}, {"from": "1 N, 1 Si, 4 Ti", "site_eV": 2.26, "jump_Å": 0.1, "through": "1 N, 1 Si, 4 Ti", "top_eV": 2.27}, {"from": "1 N, 1 Si, 4 Ti", "site_eV": 2.16, "jump_Å": 2.9, "through": "1 Si, 2 Ti", "rough_path's_top_eV": 4.09}, {"from": "1 Si, 2 Ti", "site_eV": 2.49, "jump_Å": 0.1, "through": "1 Si, 3 Ti", "top_eV": 3.96}, {"from": "1 Si, 2 Ti", "site_eV": 3.19, "jump_Å": 2.4, "through": "1 N, 3 Si, 3 Ti", "top_eV": 3.9}, {"from": "2 Si, 2 Ti", "site_eV": 2.68, "jump_Å": 2.9, "through": "3 Si, 1 Ti", "converged_saddle_eV": 3.82}, {"from": "1 Si, 1 Ti", "site_eV": 3.57, "jump_Å": 2.8, "through": "1 Si, 1 Ti", "top_eV": 3.6}, {"from": "3 N, 1 Si, 3 Ti", "site_eV": 1.73, "jump_Å": 0.2, "saddle": "none on the potential"}, {"from": "3 N, 1 Si, 3 Ti", "site_eV": 1.82, "jump_Å": 0.4, "through": "4 N, 1 Si, 3 Ti", "top_eV": 1.85}, {"from": "4 N, 1 Si, 3 Ti", "site_eV": 1.6, "jump_Å": 2.5, "through": "1 N, 1 Si, 2 Ti", "rough_path's_top_eV": 3.93}, {"from": "1 Si, 4 Ti", "site_eV": 2.79, "jump_Å": 0.6, "through": "2 N, 1 Si, 5 Ti", "top_eV": 3.22}, {"from": "2 N, 1 Si, 4 Ti", "site_eV": 3.19, "jump_Å": 0.4, "through": "2 N, 1 Si, 5 Ti", "top_eV": 3.24}, {"from": "3 N, 1 Si, 4 Ti", "site_eV": 2.9, "jump_Å": 0.0, "through": "3 N, 1 Si, 4 Ti", "top_eV": 3.01}]}}}, "cell 2": {"search": "On the potential, 220 starts, 100 shakes of the lower sites and 445 rough paths gave sites at 91 places over 1 Å apart, and 55 saddles. No saddles were found to join 17 of the paths that were refined, which count by their highest points. In its further search for the lowest site, 1380 starts had the guest in a host atom's place, and that atom in a hole beside it.", "solution_energy_eV": {"r²SCAN": -1.13, "PBEsol": -1.18, "RPBE": -0.45}, "activation_energy_of_permeation_eV": {"r²SCAN": 1.85, "PBEsol": 1.37, "RPBE": 2.19}, "activation_energy_of_diffusion_eV": {"r²SCAN": 2.98, "PBEsol": 2.55, "RPBE": 2.64}, "r²SCAN": {"lowest_site": {"neighbours_Å": "Ti 2.47, Ti 2.51, N 2.54, Ti 2.57, Ti 2.65, N 2.78, Ti 3.04", "charge_e": -0.76, "cell's_moment_μB": {"with_the_guest": 3.54, "glass_alone": 0.75}, "wavenumbers_per_cm": "213, 239, 318", "partial_volume_Å³": 9.9, "estimated_change_at_a_relaxed_volume_eV": -0.01, "host's_largest_move_Å": "Si 1.85", "without_the_guest": "the glass relaxes to another state, at -0.12 eV on the searches' settings", "atoms_near": "Ti 2.01 -1.01 1.02; Ti -2.49 0.05 0.31; N 2.25 1.09 0.40; Ti 0.61 2.44 0.52; Ti -0.66 -2.24 1.24; N -1.72 -0.68 2.07; Si -1.81 0.85 -2.03; N -2.11 -2.04 -0.29; N 0.02 -1.72 -2.49; Ti 2.57 0.66 -1.49; Si 1.48 -2.32 -1.62; N 0.82 -3.08 -0.19; N 2.80 -1.30 -1.06; N 0.83 -1.98 2.61"}, "highest_saddle": {"neighbours_Å": "Si 2.52, Ti 2.54, N 2.60, Ti 2.61, Si 2.61, Ti 2.62, N 2.64, N 2.81, N 2.87, Ti 3.02", "charge_e": -0.76, "cell's_moment_μB": {"with_the_guest": 1.9, "glass_alone": 1.87}, "wavenumbers_per_cm": "133, 253, 289", "partial_volume_Å³": 8.2, "estimated_change_at_a_relaxed_volume_eV": -0.03, "host's_largest_move_Å": "N 0.86", "without_the_guest": "the glass relaxes to another state, at +0.18 eV on the searches' settings", "atoms_near": "Si 0.90 -2.31 0.45; Ti 0.93 -1.38 -1.92; N -0.28 2.59 -0.02; Ti -0.66 -1.20 2.22; Si 0.34 2.05 -1.58; Ti 1.07 1.89 1.46; N 0.88 0.58 -2.42; N -2.29 -1.28 1.02; N -0.19 0.68 2.78; Ti -1.91 -2.21 -0.78; Si -2.86 0.40 1.09; N -0.99 -1.58 -2.55; Si 3.02 -1.01 0.04; Ti -2.27 2.35 -0.64"}, "total_energies_over_the_lowest_site's_on_the_searches'_settings_eV": {"an_even_sample_of_the_places": [["4 N, 4 Ti", 1.19], ["1 N, 1 Si, 3 Ti", 1.99], ["3 Ti", 2.53], ["1 N, 1 Si, 3 Ti", 2.86], ["2 N, 4 Ti", 2.88], ["1 Si, 3 Ti", 2.88], ["1 Si, 4 Ti", 3.68], ["1 N, 6 Ti", 3.57], ["4 N, 2 Si, 4 Ti", 4.39], ["1 Si, 3 Ti", 4.86]], "one_period_of_the_chain": [{"from": "3 N, 1 Si, 4 Ti", "site_eV": 1.43, "jump_Å": 1.7, "through": "4 N, 2 Si, 4 Ti", "converged_saddle_eV": 3.13}, {"from": "3 N, 2 Si, 3 Ti", "site_eV": 3.49, "jump_Å": 1.5, "saddle": "none in DFT"}, {"from": "1 Si, 2 Ti", "site_eV": 3.2, "jump_Å": 0.2, "through": "1 Si, 2 Ti", "top_eV": 3.32}, {"from": "1 Si, 1 Ti", "site_eV": 3.34, "jump_Å": 1.4, "through": "1 Si, 2 Ti", "converged_saddle_eV": 3.09}, {"from": "1 Si, 4 Ti", "site_eV": 3.44, "jump_Å": 1.4, "through": "1 N, 1 Si, 4 Ti", "converged_saddle_eV": 3.02}, {"from": "1 N, 1 Si, 3 Ti", "site_eV": 3.12, "jump_Å": 0.1, "through": "1 N, 1 Si, 3 Ti", "top_eV": 3.18}, {"from": "1 N, 1 Si, 3 Ti", "site_eV": 1.99, "jump_Å": 0.4, "through": "1 N, 1 Si, 3 Ti", "top_eV": 2.34}, {"from": "1 N, 2 Si, 3 Ti", "site_eV": 2.1, "jump_Å": 0.7, "through": "1 N, 2 Si, 4 Ti", "top_eV": 2.16}, {"from": "3 N, 1 Si, 3 Ti", "site_eV": 1.96, "jump_Å": 3.2, "through": "2 N, 4 Ti", "rough_path's_top_eV": 2.71}, {"from": "3 N, 4 Ti", "site_eV": 1.52, "jump_Å": 0.2, "through": "1 N, 4 Ti", "top_eV": 2.4}, {"from": "1 N, 3 Ti", "site_eV": 2.03, "jump_Å": 0.1, "through": "1 N, 3 Ti", "top_eV": 2.03}, {"from": "1 N, 3 Ti", "site_eV": 2.0, "jump_Å": 2.9, "through": "2 N, 4 Ti", "top_eV": 2.6}, {"from": "1 N, 3 Ti", "site_eV": 1.93, "jump_Å": 1.9, "through": "2 N, 4 Ti", "top_eV": 2.87}, {"from": "2 N, 4 Ti", "site_eV": 1.57, "jump_Å": 0.3, "through": "4 N, 4 Ti", "top_eV": 1.51}, {"from": "3 N, 3 Ti", "site_eV": 1.58, "jump_Å": 0.2, "through": "2 N, 3 Ti", "top_eV": 1.67}, {"from": "2 N, 3 Ti", "site_eV": 1.68, "jump_Å": 0.6, "through": "2 N, 4 Ti", "top_eV": 2.05}, {"from": "1 N, 4 Ti", "site_eV": 1.5, "jump_Å": 1.5, "through": "2 N, 1 Si, 2 Ti", "top_eV": 1.88}, {"from": "2 N, 3 Ti", "site_eV": 1.81, "jump_Å": 0.1, "saddle": "none on the potential"}, {"from": "3 N, 3 Ti", "site_eV": 1.25, "jump_Å": 0.1, "through": "3 N, 3 Ti", "top_eV": 1.22}, {"from": "4 N, 4 Ti", "site_eV": 1.19, "jump_Å": 1.8, "through": "4 N, 1 Si, 5 Ti", "rough_path's_top_eV": 1.97}, {"from": "2 N, 1 Si, 5 Ti", "site_eV": 1.67, "jump_Å": 3.7, "through": "1 Si, 3 Ti", "rough_path's_top_eV": 3.0}, {"from": "1 Si, 3 Ti", "site_eV": 2.81, "jump_Å": 0.8, "through": "1 Si, 3 Ti", "top_eV": 2.98}, {"from": "1 Si, 3 Ti", "site_eV": 2.46, "jump_Å": 2.0, "through": "1 Si, 3 Ti", "rough_path's_top_eV": 3.07}, {"from": "1 N, 2 Si, 3 Ti", "site_eV": 2.38, "jump_Å": 0.0, "saddle": "none on the potential"}, {"from": "1 N, 2 Si, 3 Ti", "site_eV": 2.2, "jump_Å": 2.4, "through": "3 N, 2 Si, 3 Ti", "top_eV": 2.89}]}}}, "cell 3": {"search": "On the potential, 220 starts, 100 shakes of the lower sites and 620 rough paths gave sites at 75 places over 1 Å apart, and 26 saddles. No saddles were found to join 10 of the paths that were refined, which count by their highest points. Of its 176 minima, 3 weren't used, as the glass there had made a move that, on the potential, also lowers it without the guest. In its further search for the lowest site, 1349 starts had the guest in a host atom's place, and that atom in a hole beside it.", "solution_energy_eV": {"PBEsol": -2.66, "RPBE": -2.13}, "activation_energy_of_permeation_eV": {"r²SCAN": 1.99, "PBEsol": 1.69, "RPBE": 2.29}, "activation_energy_of_diffusion_eV": {"PBEsol": 4.36, "RPBE": 4.42}, "r²SCAN": {"lowest_site": {"neighbours_Å": "Ti 2.51, Ti 2.56, Ti 2.70, Ti 3.05, Ti 3.09", "charge_e": -0.78, "cell's_moment_μB": {"with_the_guest": 0.0, "glass_alone": 0.0}, "wavenumbers_per_cm": "173, 192, 247", "partial_volume_Å³": 6.9, "estimated_change_at_a_relaxed_volume_eV": -0.01, "host's_largest_move_Å": "Ti 1.59", "without_the_guest": "the glass relaxes to another state, at -0.04 eV on the searches' settings", "atoms_near": "Ti 0.92 -2.33 0.05; Ti 1.72 1.44 -1.22; Ti -0.94 -0.54 -2.48; N -1.67 1.46 1.83; N -2.50 0.25 -1.54; Ti -2.78 1.22 0.28; Ti -0.20 2.75 1.39; N 1.29 2.93 -0.05; Si 1.85 -0.86 -2.50; N 0.96 -2.35 2.00"}, "highest_saddle": {"neighbours_Å": "Ti 2.28, Si 2.48, Ti 2.53, N 2.55, N 2.60, Ti 2.63, Ti 2.68", "charge_e": -0.78, "cell's_moment_μB": {"with_the_guest": 0.0, "glass_alone": 0.0}, "wavenumbers_per_cm": "219, 242, 353", "partial_volume_Å³": 13.8, "estimated_change_at_a_relaxed_volume_eV": -0.06, "host's_largest_move_Å": "Ti 1.14", "without_the_guest": "the glass relaxes back", "atoms_near": "Ti 1.50 -1.29 -1.12; Si 1.25 1.65 1.37; Ti -1.70 -1.17 1.46; N -2.47 -0.37 -0.48; N 1.45 -2.05 0.66; Ti -2.16 1.45 0.35; Ti -1.47 0.26 -2.22; N -0.86 2.05 -1.49; Si 0.50 2.77 -0.66; N -1.64 0.85 2.29; Si 0.68 -1.67 2.37; N 2.76 1.10 0.65; Ti -2.05 -2.17 -1.22"}, "total_energies_over_the_lowest_site's_on_the_searches'_settings_eV": {"an_even_sample_of_the_places": [["5 Ti", 2.58], ["1 N, 4 Ti", 2.99], ["1 Si, 3 Ti", 2.75], ["4 N, 1 Si, 3 Ti", 3.8], ["1 Si, 3 Ti", 4.08], ["1 Si, 3 Ti", 4.45], ["2 N, 1 Si, 2 Ti", 4.99], ["1 Si, 1 Ti", 4.05], ["3 N, 3 Ti", 5.15], ["2 Si, 2 Ti", 7.14]], "one_period_of_the_chain": [{"from": "3 N, 1 Si, 4 Ti", "site_eV": 3.76, "jump_Å": 2.7, "through": "1 Si, 2 Ti", "converged_saddle_eV": 4.92}, {"from": "3 N, 1 Si, 4 Ti", "site_eV": 4.74, "jump_Å": 1.3, "through": "2 N, 1 Si, 4 Ti", "top_eV": 4.87}, {"from": "1 Si, 2 Ti", "site_eV": 3.99, "jump_Å": 3.8, "through": "1 Si, 2 Ti", "rough_path's_top_eV": 4.49}, {"from": "1 Si, 4 Ti", "site_eV": 2.78, "jump_Å": 3.1, "through": "1 Si, 2 Ti", "top_eV": 3.13}, {"from": "4 Ti", "site_eV": 0.96, "jump_Å": 0.2, "through": "4 Ti", "top_eV": 1.01}, {"from": "5 Ti", "site_eV": 0.9, "jump_Å": 0.1, "saddle": "none on the potential"}, {"from": "5 Ti", "site_eV": 0.89, "jump_Å": 0.1, "through": "5 Ti", "top_eV": 1.04}, {"from": "5 Ti", "site_eV": 0.58, "jump_Å": 0.0, "saddle": "none on the potential"}, {"from": "5 Ti", "site_eV": 0.73, "jump_Å": 0.2, "through": "4 Ti", "top_eV": 0.76}, {"from": "4 Ti", "site_eV": 0.66, "jump_Å": 0.1, "through": "4 Ti", "top_eV": 0.7}, {"from": "4 Ti", "site_eV": 0.74, "jump_Å": 1.3, "saddle": "none on the potential"}, {"from": "3 Ti", "site_eV": 0.96, "jump_Å": 1.7, "saddle": "none on the potential"}, {"from": "1 N, 1 Si, 2 Ti", "site_eV": 1.12, "jump_Å": 1.5, "through": "1 N, 1 Si, 3 Ti", "top_eV": 1.18}, {"from": "1 N, 2 Ti", "site_eV": 1.04, "jump_Å": 3.6, "through": "1 N, 1 Si, 2 Ti", "top_eV": 4.81}, {"from": "1 Si, 3 Ti", "site_eV": 3.55, "jump_Å": 0.1, "through": "1 Si, 3 Ti", "top_eV": 3.56}, {"from": "1 Si, 4 Ti", "site_eV": 3.43, "jump_Å": 0.7, "through": "4 Ti", "top_eV": 4.25}]}}}}, "doubts": ["Some of these results are doubtful; see the notes after them."], "notes_on_the_results": {"doubts": ["In cell 1, at the lowest site one of the host's N atoms has moved 4.2 Å, to another place. The search can miss lower sites of that sort, and the way to this one wasn't calculated.", "In cell 1, the motion across the highest saddle is chiefly that of the host's atoms, so the guest's own vibrations give a poor prefactor.", "In cell 2, some or all of the glass's moves at the lowest site lead, without the guest, to a state 0.09 eV lower in r²SCAN. That energy counts from the lower glass, and the values that rest on it are unsure by as much.", "In cell 2, at the lowest site one of the host's Si atoms has moved 1.9 Å, to another place. The search can miss lower sites of that sort, and the way to this one wasn't calculated.", "In cell 2, a site of the chain moved over 1 Å from all its sites when DFT relaxed it, so the chain may not join there as it does on the potential.", "In cell 2, the motion across the highest saddle is chiefly that of the host's atoms, so the guest's own vibrations give a poor prefactor.", "In cell 3, some or all of the glass's moves at the lowest site lead, without the guest, to a state 0.10 eV lower in r²SCAN. That energy counts from the lower glass, and the values that rest on it are unsure by as much.", "In cell 3, at the lowest site one of the host's Ti atoms has moved 1.6 Å, to another place. The search can miss lower sites of that sort, and the way to this one wasn't calculated."]}, "run_times": ["r²SCAN relaxation of the glass alone, in VASP, 3 runs (116 atoms): 669 to 1,014 s each on 16 vCPUs (AMD EPYC, Intel Xeon).", "a map of the guest's sites and hops on the learned potential PET-MAD-S 1.6, 3 runs (117 atoms): 5,510 to 9,892 s each on 32 vCPUs (AMD EPYC, Intel Xeon).", "r²SCAN single points, relaxations and vibrations at the guest's sites, in VASP, 6 runs (117 atoms): 966 to 3,956 s each on 32 vCPUs (AMD EPYC, Intel Xeon).", "final r²SCAN single point without spin, in VASP, 12 runs (116 to 117 atoms): 695 to 1,887 s each on 32 vCPUs (AMD EPYC, Intel Xeon).", "final r²SCAN single point with spin, in VASP, 9 runs (116 to 117 atoms): 1,913 to 4,265 s each on 32 vCPUs (AMD EPYC, Intel Xeon).", "r²SCAN single points with and without spin, in VASP, 9 runs (116 to 117 atoms): 618 to 1,894 s each on 16 vCPUs (AMD EPYC, Intel Xeon).", "final PBEsol single point without spin, in VASP, 12 runs (116 to 117 atoms): 246 to 566 s each on 32 vCPUs (AMD EPYC, Intel Xeon).", "final RPBE single point without spin, in VASP, 12 runs (116 to 117 atoms): 376 to 598 s each on 32 vCPUs (AMD EPYC, Intel Xeon).", "r²SCAN relaxation of the glass with its guest taken out, in VASP, 23 runs (116 atoms): 561 to 1,952 s each on 16 vCPUs (AMD EPYC, Intel Xeon).", "r²SCAN single points, saddles and vibrations along the guest's chains of hops, in VASP, 3 runs (117 atoms): 11,026 to 24,811 s each on 32 vCPUs (AMD EPYC, Intel Xeon).", "the guest in the host's atoms' places, on the learned potential PET-MAD-S 1.6, 3 runs (117 atoms): 2,203 to 3,750 s each on 32 vCPUs (AMD EPYC, Intel Xeon).", "r²SCAN single points of the guest's gas or crystal, in VASP (2 atoms): 239 s on 16 vCPUs (AMD EPYC).", "PBEsol single points of the guest's gas or crystal, in VASP (2 atoms): 205 s on 16 vCPUs (AMD EPYC).", "RPBE single points of the guest's gas or crystal, in VASP (2 atoms): 205 s on 16 vCPUs (AMD EPYC)."]}